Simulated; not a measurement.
{"formula": "SrCa(CO3)2", "space_group": "Pmc2_1", "property": "point defect", "of": {"defect": "Li on Ca's site"}, "method": {"name": "r²SCAN supercell at one k-point, searched from several starting structures in PBEsol, corrected for its size, and set against HSE06's band edges", "program": "VASP 6.6.1, with our DFT code for the band edges and the permittivity, and pydefect 0.10.1 for the correction", "known_error": "Twenty-four acceptors' levels were 0.26 eV from measured ones on average, and mostly too deep, and localised holes were up to 0.8 eV too deep; formation energies were 0.5 eV off for Schottky and Frenkel pairs, nearly all in halides, and a like calculation of neutral oxygen vacancies was 0.8 eV off."}, "notes": ["Charges from +1 to −1 were calculated, in a supercell of 80 atoms whose images lie 10.5 Å apart. There, at one mean-value k-point, away from Γ, VASP relaxed eight defect structures with PBEsol, and then, with r²SCAN, the best at each charge that the defect held. A relaxation stops, often at its first step in the second functional, once it is predicted to gain under 4 meV more in the first or 8 meV in the second, and that gain is counted. One that runs out of steps may have up to 50 meV left. The size correction (after Kumagai and Oba) uses a static permittivity of 6.3 to 9.4 by axis.", "The remaining notes are on the crystal's structure and ground state.", "The gap in r²SCAN is typically 20 to 30% too narrow, by our tests."], "caution": "Some of these results are doubtful; see the notes after them.", "values": {"host_band_gap_eV": 6.79, "stable_charges": [0, -1], "further_charges_may_be_stable": true, "transition_levels": [{"charges": "0/-1", "above_valence_band_eV": 1.84, "below_conduction_band_eV": 4.95, "kind": "hole localised at the defect"}], "formation_energy_with_fermi_level_at_valence_band_top_eV": {"0": 0.97, "-1": 2.81}, "formation_energy_with_fermi_level_in_mid_gap_eV": -0.58, "growth_for_these_energies": {"favours_the_defect": "most", "chemical_potentials_from_elements_at_0_K_eV": {"Li": -3.47, "Ca": -6.97}, "in_equilibrium_with": ["O₂ gas at 1000 K and 1 bar", "solid CaCO₃ from the Materials Project", "solid CO₂ from the Materials Project", "solid Li₂CO₃ from the Materials Project"]}, "unpaired_electrons": {"0": 1, "-1": 0}, "capture_of_a_carrier": {"charge_before": 0, "captures": "electron", "zero_phonon_line_eV": 4.95, "relaxation_energy_eV": 1.22, "mean_phonon_energy_meV": 70, "huang_rhys_factor": 17.6, "classical_barrier_to_nonradiative_capture_eV": 2.83, "emission_peak_if_radiative_eV": 3.72, "emission_width_at_300_K_eV": 0.74}}, "structure": {"cell": {"a": 5.246, "b": 6.393, "c": 7.343}, "sites": [["Sr", "2a", 0, 0.1115, 0], ["Ca", "2b", 0.5, 0.4823, 0.2947], ["C", "2a", 0, 0.4139, 0.5835], ["C", "2b", 0.5, 0.0383, 0.3222], ["O", "2a", 0, 0.2436, 0.6702], ["O", "2b", 0.5, 0.1504, 0.881], ["O", "4c", 0.211, 0.4923, 0.041], ["O", "4c", 0.2884, 0.1372, 0.2967]], "relaxed_in": "r²SCAN", "starting_structure": "a calculated one from the Materials Project"}, "ground_state": {"method": "r²SCAN", "program": "our DFT code", "energy_above_hull_meV_per_atom": 3, "magnetic_order": "none"}, "notes_on_the_results": {"notes": ["Aligned by the mean electrostatic potential, HSE06's valence-band top lies 0.88 eV below r²SCAN's, and its conduction-band bottom 0.43 eV above r²SCAN's, whose gap is 5.48 eV with the supercell's settings. Unless it is said below, a deep level stays put while those edges move, so its depth changes by that edge's shift.", "At the level (0/−1) the hole is localised on and around one O (one with 1 C, 1 Li and 2 Sr neighbours). Its energy is taken from the orbital that it empties, in the distorted cell with that orbital filled, since r²SCAN would spread it out, and moves with the valence-band top from r²SCAN to HSE06. It isn't known whether the defect can turn positive, since no starting structure put a second hole into the first one's distortion.", "At a charge of −1, it has 6 O at 2.13 to 2.46 Å and 1 C at 2.46 Å, where Ca had 7 O at 2.37 to 2.47 Å and 1 C at 2.85 Å (of which 1 O is now 3.14 Å away), and lies 0.4 Å off the site. At a charge of 0 the defect has the localised hole. 38% of its orbital is on one O, with 58% in all on two more O nearby. The first O's bond to C, of 1.29 Å, shortens by 0.02 Å, its bond to Li, of 2.17 Å, lengthens by 0.76 Å, and its 2 bonds to Sr, of 2.61 to 2.64 Å, lengthen by between 0.08 and 0.15 Å. The O moves 0.25 Å relative to those neighbours.", "These energies put the crystal 3 meV per atom above its competing phases of other formulas, which is within the functional's error, so it is taken as level with them, which narrows the chemical potentials' range or fixes them.", "At a charge of 0 the defect can capture an electron from the conduction-band bottom, which frees 4.95 eV. The atoms then move, by 4.2 amu^½ Å in mass-weighted distance, and give 1.22 eV to phonons, so the emission peaks at 3.72 eV. Of that relaxation, 0.44 eV is the correction for the cell's size, mostly for the ions' polarisation beyond it. The motion and its forces are only those within the cell. By the forces that set off that motion, the phonons' mean energy is 70 meV, and so the Huang–Rhys factor is 18. That makes the band 0.69 eV wide at half its height in the cold, and 0.74 eV at 300 K. The two states' parabolas cross 2.8 eV up, which is the classical barrier to capture without light. Any error in HSE06's gap passes into these energies. Stiff modes rule the phonons' mean energy, so the Huang–Rhys factor is a lower bound. The electron is taken from its band's edge, though by this method it first traps itself in this crystal, by 1.77 eV, which would lower the zero-phonon line by as much. In our tests in GaN, this method's emission peaks were 0.15 to 0.9 eV too low.", "By this method a hole also traps itself in the perfect crystal, by 0.97 eV, so no more than the rest of its depth binds it to the defect.", "O₂ is taken as no richer than at 1000 K and 1 bar, and all else is at 0 K. With the Fermi level less than 3.97 eV below the conduction-band bottom its energy is below zero, so it would form until it had pushed the Fermi level back.", "Only the nearest neighbours are listed, so longer bonds may be left out. HSE06 often makes so wide a gap too narrow, by a few tenths of an eV or, in the widest, by over 2 eV, so levels may lie further from one edge or both than is given, and one just inside the true gap may be missed. The edges' error also passes into the formation energies of charged states, and of those with a shallow or localised carrier."]}, "run_times": {"this_property": ["Our DFT code, r²SCAN single point (20 atoms, 54 k-points): 20 s on 4 vCPUs (AMD EPYC).", "Our DFT code, HSE06 single point with band energies (20 atoms, 24 k-points, bands at 2 k-points): 55 s on 16 vCPUs (AMD EPYC).", "Our DFT code, r²SCAN single point with band energies (20 atoms, 72 k-points, bands at 4 k-points): 20 s on 4 vCPUs (AMD EPYC).", "Our DFT code, r²SCAN DFPT Γ-point phonons, permittivity and Born charges with their ground state (20 atoms, 54 k-points, further k-points of its own for the field's response): 51 s on 16 vCPUs (AMD EPYC).", "pydefect, finite-size charge corrections, 17 runs: 2 to 4 s each on 4 vCPUs, summing to 48 s.", "Its runs, timed or not, include those on the perfect crystal, and any on an element, but not those behind its hull of competing phases."]}}